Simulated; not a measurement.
{"formula": "Hf", "space_group": "P6_3/mmc", "property": "electric field gradients and quadrupole couplings", "method": {"name": "r²SCAN", "program": "dft", "known_error": "In our tests on 74 crystals, 83 quadrupole couplings of various elements lay typically 10% from the measured ones, and within 25% four times in five, though small ones can be far off."}, "notes": ["The gradients are for atoms at rest. Vzz is the tensor's principal value of largest size. A coupling is the size of eQVzz/h, for the isotope's tabulated quadrupole moment Q (Stone, IAEA, INDC(NDS)-0833, 2021). A site's number counts its element's sites in the structure's order.", "Spin–orbit coupling is left out, which can move the gradients at and beside Hf. In our tests it moved some heavy elements' by next to nothing, and Bi's in Bi₂Se₃ by over half.", "The remaining notes are on the crystal's structure and ground state.", "A crystal with this formula and space group has been made, but this one began from another, predicted structure, and needn't have the same arrangement of atoms."], "structure": {"cell": {"a": 3.184, "c": 15.374}, "sites": [["Hf", "2b", 0, 0, 0.25], ["Hf", "4f", "1/3", "2/3", 0.083]], "relaxed_in": "r²SCAN", "starting_structure": "a calculated one from the Alexandria database"}, "values": {"sites": {"Hf1": {"Vzz_1e21_V_per_m2": 5.37, "asymmetry": 0.0, "Vzz_axis": "along c", "isotope": "177Hf", "quadrupole_coupling_size_MHz": 438, "highest_NQR_line_MHz": 93.8}, "Hf2": {"Vzz_1e21_V_per_m2": 5.24, "asymmetry": 0.0, "Vzz_axis": "along c", "isotope": "177Hf", "quadrupole_coupling_size_MHz": 427, "highest_NQR_line_MHz": 91.6}}}, "ground_state": {"method": "r²SCAN", "program": "dft", "energy_above_hull_meV_per_atom": 65, "magnetic_order": "none"}, "notes_on_the_results": {"notes": ["The remaining notes are on the crystal's structure and ground state.", "Another structure of this formula, a measured one (COD 1539076) in space group P6_3/mmc too but with its atoms arranged differently, lies 65 meV per atom below the crystal."]}, "run_times": {"this_property": ["r²SCAN single point with electric field gradients (6 atoms, 4,056 k-points): 14 s on 16 vCPUs (AMD EPYC).", "r²SCAN single point with electric field gradients (6 atoms, 2,000 k-points): 26 s on 4 vCPUs (AMD EPYC).", "Together these used 5.5 vCPU-minutes."]}}